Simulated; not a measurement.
{"material": "amorphous SiO₂/largely crystalline HfO₂ with an oxide layer of 75% Ra and 25% Ta", "family": "dipole layers between amorphous silica and largely crystalline hafnia", "design": {"dopant": "Ra", "codopant": "Ta", "share": 25}, "added_cations_1e14_per_cm2": {"Ra": 5.44, "Ta": 1.81}, "method": "Learned potentials made this structure. NEP89 quenched the two films, and PET-MAD relaxed them, and then, with every mass set to 25 u, melted the middle of the stack at 5000 K, held it at 3200 K for 4.5 ps, cooled it to 1400 K in 9 ps and then to 100 K, and relaxed it. r²SCAN at 500 eV (PAW, Γ point, dipole correction) then relaxed it for up to 12 steps, towards 0.12 eV/Å. Atoms tagged 0 stayed where the potentials put them, and those tagged 2 moved as one body. The undoped stacks' and crystalline oxides' values were calculated beforehand in the DFT code, with the same PAW files. A threshold shift is the vacuum step of a blank, which is the same stack with a layer of HfO₂, less this stack's.", "check_against_measurements": "This method missed its check: for six elements, differences between mean shifts were 0.32 V off, where 0.25 was allowed and predicting no change gives 0.44. That supports a large change's direction, and not its size. The other quantities are unchecked. No measured shift was compared for Ra.", "limits": "There is no silicon channel, gate metal or fixed charge, and the layer was put at the interface by hand. The potentials have no explicit long-range electrostatics. PET-MAD's energies favour large dipoles more than r²SCAN's do, so it probably exaggerates differences between layers. The slab's free faces can set its gap. The melt's height is fixed by an assumed volume for each oxide, which the added thickness mostly repeats.", "note": "This is one small glass. Its step scatters from glass to glass by 0.6 to 1.2 V, depending on the layer, so only the mean of many is a prediction. A state's shares are as the DFT code divides it among the atoms, and another division would give other shares.", "zero_of_the_shifts": "The blank only adds HfO₂ to HfO₂, which should shift nothing, yet its vacuum step lies 0.26 ± 0.05 V from that of the stack with no layer, for an unknown cause. So the zero of these shifts is unsure by about that much, and those from the blank were mostly more negative than the measured ones.", "threshold_shift_of_all_cells_V": {"mean": -0.951, "standard_error": 0.089, "cells": 128, "mean_from_the_stack_with_no_layer": -0.686}, "r2SCAN": {"vacuum_step_hafnia_less_silica_eV": -0.269, "slab_gap_eV": 3.95, "highest_filled_state_shares": {"Si": 0.0, "O": 0.95, "Hf": 0.05, "Ra": 0.0, "Ta": 0.0}, "lowest_empty_state_shares": {"Si": 0.02, "O": 0.5, "Hf": 0.1, "Ra": 0.08, "Ta": 0.3}, "threshold_shift_V": -1.104, "largest_force_left_eV_per_angstrom": 0.086, "dopants": {"Ra": {"effective_coordination_number": 5.84, "oxygen_bond_angstrom": 2.811, "share_of_its_oxygens_on_Si": 0.27, "share_of_its_oxygens_on_Hf": 0.58}, "Ta": {"effective_coordination_number": 4.7, "oxygen_bond_angstrom": 1.939, "share_of_its_oxygens_on_Si": 0.18, "share_of_its_oxygens_on_Hf": 0.45}}, "Si_O_Si_bridges": 46, "oxygens_on_one_Si": 4, "O_O_bonds": 0}, "structure_from_the_learned_potentials": {"cell_angstrom": [10.5, 10.5, 30.0], "elements": "Si Si Si O Si O Si O O O O Si Si Si Si O O Si O Si Si O O Si O Si O O Si O O Si O Si O Si Si O Si Si Si O O O O O O O O Si O O O O Si O O O O O O O O O O O O O O O O O O Hf Hf O O O O O O O O O Hf O O O O O O O O Hf O O O Hf O Hf O O Hf O Hf Hf Hf O O O Hf O O Hf Hf O O Hf O O Hf Hf O O O Hf Hf O O Hf Hf O Hf O O O O Hf Hf O O Hf O O O Ra O Ra Ra O O Ta O O O Ta O Ra O O Ra O Ra", "tags": "1011110001110111010111011010011010000100011100000101010010010000010101112111121121112221222121112212112211222222221122221121211112112121121212211111111111111111111", "positions_angstrom": [[2.824, 6.428, 11.382], [4.583, 10.281, 6.157], [5.573, 5.974, 11.046], [0.591, 0.619, 11.121], [9.346, 8.954, 13.181], [7.433, 3.627, 10.11], [7.96, 3.932, 8.542], [3.571, 0.845, 5.399], [2.392, 4.998, 7.661], [0.529, 3.593, 13.423], [5.868, 6.835, 9.725], [8.451, 6.24, 12.001], [2.43, 1.911, 5.916], [2.17, 0.843, 11.252], [5.787, 3.005, 10.234], [2.956, 0.717, 9.877], [4.439, 0.126, 7.76], [1.39, 3.629, 12.015], [9.932, 1.533, 7.415], [9.611, 3.366, 12.505], [9.841, 10.235, 10.643], [4.346, 6.565, 11.985], [4.771, 2.489, 8.938], [2.005, 8.889, 13.02], [5.117, 4.466, 10.741], [3.667, 1.329, 8.561], [3.088, 6.452, 9.797], [2.744, 3.464, 5.488], [8.448, 7.494, 6.714], [8.487, 9.637, 14.334], [2.664, 10.238, 12.319], [3.612, 7.319, 6.444], [2.222, 4.992, 11.853], [7.721, 10.218, 5.975], [0.664, 5.128, 5.795], [2.115, 6.365, 8.492], [6.062, 6.389, 8.182], [5.703, 2.008, 11.443], [2.249, 4.91, 6.036], [8.604, 1.15, 8.269], [9.87, 1.815, 5.811], [2.4, 2.362, 11.868], [10.435, 8.862, 10.016], [8.975, 6.635, 10.512], [9.361, 3.34, 5.474], [0.924, 1.578, 5.346], [7.606, 2.42, 8.084], [9.434, 7.773, 7.992], [8.337, 8.736, 5.673], [9.966, 7.418, 9.451], [4.711, 6.505, 7.322], [7.136, 2.955, 14.803], [7.852, 10.403, 7.588], [8.887, 9.715, 11.836], [9.651, 4.77, 6.218], [9.295, 4.494, 7.79], [0.681, 6.393, 9.229], [6.132, 10.405, 5.63], [3.072, 6.178, 5.388], [8.813, 4.78, 12.618], [4.128, 8.732, 5.858], [7.008, 7.414, 7.408], [8.808, 6.131, 5.883], [6.715, 4.896, 8.172], [2.352, 7.602, 7.454], [8.984, 7.352, 13.07], [8.712, 0.802, 5.232], [1.949, 7.651, 11.934], [2.51, 1.845, 7.543], [8.947, 0.723, 9.764], [6.823, 6.241, 12.06], [0.024, 3.433, 11.112], [8.729, 1.684, 24.695], [3.464, 7.009, 20.73], [8.469, 0.001, 20.53], [1.416, 8.188, 17.532], [3.608, 2.463, 15.944], [8.699, 3.435, 22.74], [3.942, 7.896, 16.48], [2.205, 8.718, 20.883], [1.045, 8.67, 24.768], [4.543, 10.196, 18.93], [10.005, 5.237, 21.056], [1.787, 3.81, 19.605], [4.854, 5.172, 23.224], [8.733, 8.677, 24.704], [8.696, 10.424, 22.748], [9.936, 10.413, 19.091], [5.974, 3.426, 22.928], [3.484, 1.677, 24.707], [8.702, 6.935, 22.739], [7.458, 1.795, 20.259], [0.729, 6.929, 22.939], [3.492, 3.243, 20.641], [1.463, 5.308, 17.283], [7.445, 5.153, 20.61], [3.485, 8.668, 24.695], [7.443, 6.926, 24.321], [4.033, 5.292, 17.018], [10.109, 5.181, 23.226], [1.27, 2.196, 17.503], [7.342, 8.715, 20.897], [7.438, 3.43, 24.321], [3.45, 6.906, 22.747], [8.392, 6.919, 20.581], [3.352, 10.491, 20.568], [10.109, 8.676, 23.238], [3.444, 10.429, 22.75], [3.445, 3.417, 22.741], [3.483, 5.164, 24.701], [10.11, 1.678, 23.233], [1.043, 1.679, 24.763], [1.04, 5.178, 24.759], [7.441, 10.428, 24.329], [5.923, 8.78, 19.43], [4.088, 2.995, 18.733], [0.722, 3.428, 22.942], [2.194, 10.424, 24.338], [6.294, 8.674, 24.752], [0.723, 10.426, 22.955], [8.469, 3.466, 20.65], [6.01, 5.987, 17.492], [6.288, 5.177, 24.75], [2.136, 1.651, 20.794], [8.73, 5.185, 24.691], [0.401, 5.192, 19.224], [2.792, 3.542, 17.339], [9.88, 1.706, 21.052], [4.641, 1.618, 21.108], [2.193, 6.92, 24.331], [0.749, 8.697, 19.529], [4.694, 8.654, 21.098], [4.853, 1.678, 23.23], [6.887, 6.842, 15.99], [6.291, 1.683, 24.754], [1.925, 6.624, 19.502], [7.053, 7.183, 18.806], [4.861, 8.672, 23.228], [0.698, 1.673, 19.379], [5.969, 10.427, 22.944], [9.884, 8.668, 21.061], [2.193, 3.424, 24.329], [5.975, 6.922, 22.93], [4.245, 5.153, 21.033], [8.648, 1.169, 16.128], [4.795, 2.992, 13.652], [2.902, 8.622, 14.27], [8.797, 8.82, 16.894], [5.501, 8.248, 14.244], [4.404, 7.161, 18.879], [7.006, 4.369, 17.581], [2.86, 6.875, 17.538], [1.868, 10.432, 19.051], [0.437, 9.14, 13.45], [9.803, 6.997, 19.016], [7.788, 1.221, 14.523], [7.33, 10.03, 18.735], [2.658, 10.438, 16.444], [8.885, 2.038, 12.996], [9.67, 3.541, 18.943], [9.074, 4.188, 16.103], [6.108, 0.425, 14.681], [6.2, 1.81, 17.861]]}, "structure_after_r2SCAN": {"cell_angstrom": [10.5, 10.5, 30.0], "elements": "Si Si Si O Si O Si O O O O Si Si Si Si O O Si O Si Si O O Si O Si O O Si O O Si O Si O Si Si O Si Si Si O O O O O O O O Si O O O O Si O O O O O O O O O O O O O O O O O O Hf Hf O O O O O O O O O Hf O O O O O O O O Hf O O O Hf O Hf O O Hf O Hf Hf Hf O O O Hf O O Hf Hf O O Hf O O Hf Hf O O O Hf Hf O O Hf Hf O Hf O O O O Hf Hf O O Hf O O O Ra O Ra Ra O O Ta O O O Ta O Ra O O Ra O Ra", "tags": "1011110001110111010111011010011010000100011100000101010010010000010101112111121121112221222121112212112211222222221122221121211112112121121212211111111111111111111", "positions_angstrom": [[2.886, 6.428, 11.428], [4.583, 10.281, 6.157], [5.631, 5.992, 11.068], [0.646, 0.677, 11.108], [9.439, 9.004, 13.22], [7.47, 3.637, 10.1], [7.96, 3.932, 8.542], [3.571, 0.845, 5.399], [2.392, 4.998, 7.661], [0.592, 3.606, 13.469], [5.878, 6.836, 9.72], [8.521, 6.303, 12.018], [2.43, 1.911, 5.916], [2.232, 0.843, 11.29], [5.811, 3.001, 10.241], [2.975, 0.736, 9.88], [4.439, 0.126, 7.76], [1.499, 3.619, 12.076], [9.932, 1.533, 7.415], [9.697, 3.41, 12.501], [9.914, 10.271, 10.64], [4.417, 6.6, 11.983], [4.771, 2.489, 8.938], [2.11, 8.888, 13.104], [5.186, 4.472, 10.774], [3.667, 1.329, 8.561], [3.059, 6.442, 9.818], [2.744, 3.464, 5.488], [8.448, 7.494, 6.714], [8.594, 9.714, 14.367], [2.715, 10.186, 12.281], [3.612, 7.319, 6.444], [2.344, 4.973, 11.926], [7.721, 10.218, 5.975], [0.664, 5.128, 5.795], [2.115, 6.365, 8.492], [6.062, 6.389, 8.182], [5.763, 1.979, 11.42], [2.249, 4.91, 6.036], [8.604, 1.15, 8.269], [9.87, 1.815, 5.811], [2.49, 2.336, 11.956], [10.508, 8.921, 9.949], [9.008, 6.728, 10.52], [9.361, 3.34, 5.474], [0.924, 1.578, 5.346], [7.606, 2.42, 8.084], [9.434, 7.773, 7.992], [8.337, 8.736, 5.673], [10.0, 7.468, 9.451], [4.711, 6.505, 7.322], [7.556, 3.123, 14.896], [7.852, 10.403, 7.588], [8.998, 9.724, 11.839], [9.651, 4.77, 6.218], [9.295, 4.494, 7.79], [0.668, 6.399, 9.189], [6.132, 10.405, 5.63], [3.072, 6.178, 5.388], [8.921, 4.832, 12.548], [4.128, 8.732, 5.858], [7.008, 7.414, 7.408], [8.808, 6.131, 5.883], [6.715, 4.896, 8.172], [2.352, 7.602, 7.454], [9.028, 7.412, 13.086], [8.712, 0.802, 5.232], [2.007, 7.616, 12.039], [2.51, 1.845, 7.543], [8.979, 0.724, 9.751], [6.892, 6.271, 12.056], [0.158, 3.459, 11.138], [9.373, 2.095, 24.894], [4.07, 7.43, 20.914], [9.078, 0.398, 20.71], [1.95, 8.607, 17.765], [4.017, 2.947, 16.054], [9.343, 3.846, 22.939], [4.354, 8.318, 16.593], [2.829, 9.138, 21.052], [1.688, 9.081, 24.967], [5.174, 10.59, 19.126], [10.637, 5.644, 21.265], [2.384, 4.223, 19.823], [5.497, 5.583, 23.424], [9.376, 9.087, 24.903], [9.34, 10.834, 22.947], [10.558, 10.832, 19.302], [6.617, 3.837, 23.127], [4.127, 2.088, 24.906], [9.346, 7.345, 22.938], [8.083, 2.187, 20.46], [1.373, 7.34, 23.138], [4.119, 3.654, 20.818], [2.0, 5.714, 17.464], [8.078, 5.544, 20.846], [4.128, 9.078, 24.894], [8.087, 7.336, 24.52], [4.592, 5.7, 17.304], [10.753, 5.591, 23.425], [1.764, 2.634, 17.696], [7.958, 9.12, 21.125], [8.081, 3.841, 24.52], [4.094, 7.317, 22.946], [9.009, 7.324, 20.792], [3.986, 10.906, 20.75], [10.753, 9.086, 23.437], [4.087, 10.84, 22.949], [4.088, 3.828, 22.94], [4.126, 5.574, 24.9], [10.753, 2.089, 23.432], [1.686, 2.089, 24.962], [1.683, 5.589, 24.958], [8.084, 10.838, 24.528], [6.555, 9.173, 19.636], [4.658, 3.37, 18.9], [1.365, 3.839, 23.141], [2.838, 10.835, 24.537], [6.937, 9.084, 24.951], [1.366, 10.836, 23.154], [9.088, 3.849, 20.855], [6.612, 6.304, 17.744], [6.932, 5.588, 24.949], [2.771, 2.07, 21.021], [9.373, 5.595, 24.89], [0.987, 5.609, 19.422], [3.342, 3.958, 17.537], [10.509, 2.122, 21.268], [5.269, 2.037, 21.307], [2.836, 7.331, 24.53], [1.346, 9.148, 19.713], [5.323, 9.059, 21.303], [5.496, 2.088, 23.43], [7.235, 7.314, 16.257], [6.934, 2.094, 24.953], [2.523, 7.001, 19.717], [7.633, 7.532, 19.057], [5.504, 9.082, 23.427], [1.323, 2.095, 19.609], [6.612, 10.838, 23.143], [10.509, 9.075, 21.271], [2.837, 3.835, 24.528], [6.619, 7.333, 23.129], [4.864, 5.572, 21.219], [9.026, 1.259, 16.153], [5.136, 3.128, 13.703], [3.038, 8.705, 14.344], [9.308, 9.044, 17.032], [5.787, 8.466, 14.33], [4.959, 7.643, 19.045], [7.653, 4.719, 17.703], [3.411, 7.28, 17.734], [2.495, 10.879, 19.257], [0.53, 9.149, 13.485], [10.389, 7.411, 19.233], [8.037, 1.362, 14.598], [7.961, 10.401, 18.942], [3.211, 10.802, 16.611], [8.97, 2.056, 12.913], [10.282, 3.926, 19.168], [9.84, 3.943, 16.404], [6.302, 0.701, 14.785], [6.761, 2.143, 18.017]]}, "run_times": ["melt and quench of 2 cells with the learned potential PET-MAD, 64 runs (163 atoms): 2,093 to 5,482 s each on 4 vCPUs (AMD EPYC, Intel Xeon).", "r²SCAN relaxation, 128 runs (163 atoms): 359 to 2,235 s each on 16 vCPUs (AMD EPYC, Intel Xeon).", "HSE06 single point, 4 runs (163 atoms): 521 to 1,198 s each on 16 vCPUs (AMD EPYC, Intel Xeon)."]}